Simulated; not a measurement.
{"formula": "LuBi3O6", "space_group": "R-3", "property": "band gap under pressure", "method": {"name": "r²SCAN, from cells of slightly less and more volume with the shape and atoms relaxed, at 0 K", "program": "dft", "known_error": "In our tests of r²SCAN on nine mostly stiff crystals without moments, the gap's dE/d ln V was on average 1.0 eV from the measured one and its dE/dP 7 meV per GPa, though a soft crystal's error per GPa can be many times that."}, "notes": ["The slopes leave out spin–orbit coupling, which can change them.", "The remaining notes are on the crystal's structure and ground state.", "With spin–orbit coupling a gap in r²SCAN is usually too narrow, so it needn't be nearer the real one than the gap without."], "values": {"gap_slope_with_pressure_meV_per_GPa": -57.6, "gap_slope_with_log_volume_eV": 3.5, "least_direct_gap_slope_with_log_volume_eV": 1.88, "hydrostatic_bulk_modulus_GPa": 60.7}, "structure": {"cell": {"a": 10.336, "c": 10.951}, "sites": [["Lu", "3a", 0, 0, 0], ["Lu", "3b", 0, 0, 0.5], ["Bi", "18f", 0.0494, 0.257, 0.2058], ["O", "18f", 0.021, 0.1737, 0.869], ["O", "18f", 0.0526, 0.202, 0.3921]], "relaxed_in": "r²SCAN", "starting_structure": "a calculated one from the Materials Project"}, "ground_state": {"method": "r²SCAN", "program": "dft", "energy_above_hull_meV_per_atom": 67, "band_gap_eV": 2.75, "band_gap_with_spin_orbit_eV": 2.5, "magnetic_order": "none"}, "notes_on_the_results": {"notes": ["With 2% less and more volume (steps of 0.02 in ln V), and the shape and atoms relaxed, the pressure changes by +1.31 and −1.12 GPa, which is a bulk modulus of 60.7 GPa. Each 1% of volume changes a by 0.38% and c by 0.25%.", "The r²SCAN gap changes by −72 meV when squeezed and by +68 meV when stretched, so dE/d ln V is 3.50 eV and dE/dP is −57.6 meV per GPa.", "The least direct gap changes by −37 meV when squeezed and by +38 meV when stretched, so its dE/d ln V is 1.88 eV and its dE/dP is −31.0 meV per GPa.", "The remaining notes are on the crystal's structure and ground state.", "Without spin–orbit coupling, a wide gap in r²SCAN of an oxide of Bi is typically within about 10% of the measured edge of absorption."]}, "run_times": {"this_property": ["r²SCAN relaxation in a fixed cell, 5 runs (20 atoms, 128 k-points): from 19 s (2 steps) to 28 s (7 steps) on 16 vCPUs (AMD EPYC), summing to 2.0 min.", "r²SCAN single point with band energies, 3 runs (20 atoms, bands at 28 k-points): from 6 s (54 k-points) to 12 s (32 k-points) on 16 vCPUs (AMD EPYC), summing to 28 s.", "Together these used 39 vCPU-minutes."]}}